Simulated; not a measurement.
{"material": "amorphous La₀.₇Ti₀.₃O₁.₄₁N₀.₁₆ on GaN", "family": "amorphous insulators on GaN and silicon carbide", "design": {"channel": "GaN", "host": "La", "guest": "Ti", "share": 0.3, "nitrogen": 0.1}, "what": "one periodic stack of amorphous La₀.₇Ti₀.₃O₁.₄₁N₀.₁₆ and GaN(0001), with two interfaces", "formula": "Ga120La27Ti12H18N127O63", "method": "Quenched from the melt with the learned potential PET-MAD, and partly relaxed in r²SCAN with the channel's inner planes held. The barriers use this stack's line-up, HSE06 edges for the channel, and dielectric-dependent PBE0 edges for the vibrating glass. The channel is two mirrored halves, whose backs are capped with hydrogen and face each other across a gap.", "check_against_measurements": {"summary": "Barriers for holes were compared with 18 photoemission values from three groups, mostly of simple oxides on GaN. A change of insulator within one group's values was 0.63 eV off, against 1.03 eV for predicting no change, but among the metal oxides alone it was hardly better than predicting no change. Barriers for electrons failed the same check (1.6 eV off, no better than no change), and oxynitrides, the interface's own dipole and the other properties are unchecked.", "properties": {"barrier for holes": {"bar": "missed, with an error in a change of 0.63 eV, where 0.5 was allowed and predicting no change gives 1.03", "least_change_taken_as_resolved": "0.65 eV"}}, "failed": {"barrier for electrons": "an error in a change of 1.63 eV, against a bar of 0.50 and 1.60 for predicting no change"}}, "known_limit": "Against 12 measured cases on GaN and SiC, ten of this method's conduction edges were within about 0.8 eV, as often high as low. MgO's was about 3 eV too low, and that of an oxide of Al and Ti 1.5 eV too high. So a change in the barrier for electrons between insulators was no better than predicting none.", "caveats": ["By our own rule, a cell is partly crystallised if its cations' strongest Bragg peak is over half a perfect crystal's. Glassy ones have 0.15 to 0.4 of it, and some lie between.", "The hybrid's gaps of these glasses can miss those of real films by about 2 eV either way. Silica's is 9.9 eV against a measured 8.9 (Afanas'ev and Stesmans, 2000), and MgO's barriers on GaN are 2.3 eV for holes and 0.1 for electrons, against a measured 1.2 and 2.8 (Supardan and colleagues, 2019)."], "against_photoemission": "This very pair wasn't compared. In the check's La₂O₃ on GaN, the barrier for holes is 0.97 eV below one group's measured value. Nitrogen moves the valence edge, and this design may miss by another amount.", "quench_ps": 13.8, "partly_crystallised": false, "strongest_bragg_peak_of_the_cations": 0.366, "barriers_ev": {"electrons": 2.308, "holes": -0.633}, "r2scan_gap_at_one_k_point_ev": 1.135, "largest_force_left_ev_angstrom": 0.067, "structure_from_learned_potential": {"lattice_angstrom": [[9.567, 5.524, 0.0], [-9.567, 5.524, 0.0], [0.0, 0.0, 47.917]], "sites_fractional": [["Ga", 0.9959, 0.4995, 0.5875], ["Ga", 0.171, 0.8341, 0.5773], ["Ga", 0.0058, 0.0066, 0.578], ["Ga", 0.1566, 0.3261, 0.5836], ["Ga", 0.3291, 0.6576, 0.5899], ["Ga", 0.3403, 0.1755, 0.5835], ["Ga", 0.5106, 0.5076, 0.5866], ["Ga", 0.6734, 0.8423, 0.5883], ["Ga", 0.5008, 0.9971, 0.586], ["Ga", 0.6656, 0.334, 0.5869], ["Ga", 0.8348, 0.6666, 0.5875], ["Ga", 0.8346, 0.1693, 0.577], ["N", 0.166, 0.6641, 0.5729], ["N", 0.337, 0.0035, 0.5717], ["N", 0.1723, 0.1681, 0.5697], ["N", 0.3322, 0.4946, 0.5736], ["N", 0.4971, 0.8279, 0.5741], ["N", 0.506, 0.3402, 0.5711], ["N", 0.6746, 0.6774, 0.5731], ["N", 0.8382, 0.0034, 0.5705], ["N", 0.6647, 0.1647, 0.5721], ["N", 0.8324, 0.4996, 0.5727], ["N", 0.0027, 0.8362, 0.5723], ["N", 0.9983, 0.3385, 0.5703], ["Ga", 0.1671, 0.6633, 0.5311], ["Ga", 0.3358, 0.0024, 0.5301], ["Ga", 0.1692, 0.1686, 0.5294], ["Ga", 0.3347, 0.5002, 0.5322], ["Ga", 0.499, 0.8314, 0.5326], ["Ga", 0.5019, 0.3359, 0.531], ["Ga", 0.6673, 0.6679, 0.5321], ["Ga", 0.8316, 0.9981, 0.5292], ["Ga", 0.6642, 0.1671, 0.5305], ["Ga", 0.833, 0.4994, 0.532], ["Ga", 0.9981, 0.8314, 0.5297], ["Ga", 0.0016, 0.3361, 0.5297], ["N", 0.0, 0.5, 0.518], ["N", 0.1667, 0.8333, 0.518], ["N", 0.0, 0.0, 0.518], ["N", 0.1667, 0.3333, 0.518], ["N", 0.3333, 0.6667, 0.518], ["N", 0.3333, 0.1667, 0.518], ["N", 0.5, 0.5, 0.518], ["N", 0.6667, 0.8333, 0.518], ["N", 0.5, 0.0, 0.518], ["N", 0.6667, 0.3333, 0.518], ["N", 0.8333, 0.6667, 0.518], ["N", 0.8333, 0.1667, 0.518], ["Ga", 0.0, 0.5, 0.4771], ["Ga", 0.1667, 0.8333, 0.4771], ["Ga", 0.0, 0.0, 0.4771], ["Ga", 0.1667, 0.3333, 0.4771], ["Ga", 0.3333, 0.6667, 0.4771], ["Ga", 0.3333, 0.1667, 0.4771], ["Ga", 0.5, 0.5, 0.4771], ["Ga", 0.6667, 0.8333, 0.4771], ["Ga", 0.5, 0.0, 0.4771], ["Ga", 0.6667, 0.3333, 0.4771], ["Ga", 0.8333, 0.6667, 0.4771], ["Ga", 0.8333, 0.1667, 0.4771], ["N", 0.1667, 0.6667, 0.4638], ["N", 0.3333, 1.0, 0.4638], ["N", 0.1667, 0.1667, 0.4638], ["N", 0.3333, 0.5, 0.4638], ["N", 0.5, 0.8333, 0.4638], ["N", 0.5, 0.3333, 0.4638], ["N", 0.6667, 0.6667, 0.4638], ["N", 0.8333, 1.0, 0.4638], ["N", 0.6667, 0.1667, 0.4638], ["N", 0.8333, 0.5, 0.4638], ["N", 0.0, 0.8333, 0.4638], ["N", 1.0, 0.3333, 0.4638], ["Ga", 0.1667, 0.6667, 0.4229], ["Ga", 0.3333, 1.0, 0.4229], ["Ga", 0.1667, 0.1667, 0.4229], ["Ga", 0.3333, 0.5, 0.4229], ["Ga", 0.5, 0.8333, 0.4229], ["Ga", 0.5, 0.3333, 0.4229], ["Ga", 0.6667, 0.6667, 0.4229], ["Ga", 0.8333, 1.0, 0.4229], ["Ga", 0.6667, 0.1667, 0.4229], ["Ga", 0.8333, 0.5, 0.4229], ["Ga", 0.0, 0.8333, 0.4229], ["Ga", 1.0, 0.3333, 0.4229], ["N", 0.0, 0.5, 0.4096], ["N", 0.1667, 0.8333, 0.4096], ["N", 0.0, 0.0, 0.4096], ["N", 0.1667, 0.3333, 0.4096], ["N", 0.3333, 0.6667, 0.4096], ["N", 0.3333, 0.1667, 0.4096], ["N", 0.5, 0.5, 0.4096], ["N", 0.6667, 0.8333, 0.4096], ["N", 0.5, 0.0, 0.4096], ["N", 0.6667, 0.3333, 0.4096], ["N", 0.8333, 0.6667, 0.4096], ["N", 0.8333, 0.1667, 0.4096], ["Ga", 0.0, 0.5, 0.3687], ["Ga", 0.1667, 0.8333, 0.3687], ["Ga", 0.0, 0.0, 0.3687], ["Ga", 0.1667, 0.3333, 0.3687], ["Ga", 0.3333, 0.6667, 0.3687], ["Ga", 0.3333, 0.1667, 0.3687], ["Ga", 0.5, 0.5, 0.3687], ["Ga", 0.6667, 0.8333, 0.3687], ["Ga", 0.5, 0.0, 0.3687], ["Ga", 0.6667, 0.3333, 0.3687], ["Ga", 0.8333, 0.6667, 0.3687], ["Ga", 0.8333, 0.1667, 0.3687], ["N", 0.1667, 0.6667, 0.3554], ["N", 0.3333, 1.0, 0.3554], ["N", 0.1667, 0.1667, 0.3554], ["N", 0.3333, 0.5, 0.3554], ["N", 0.5, 0.8333, 0.3554], ["N", 0.5, 0.3333, 0.3554], ["N", 0.6667, 0.6667, 0.3554], ["N", 0.8333, 1.0, 0.3554], ["N", 0.6667, 0.1667, 0.3554], ["N", 0.8333, 0.5, 0.3554], ["N", 0.0, 0.8333, 0.3554], ["N", 1.0, 0.3333, 0.3554], ["H", 0.3333, 1.0, 0.3341], ["H", 0.1667, 0.1667, 0.3341], ["H", 0.3333, 0.5, 0.3341], ["H", 0.5, 0.8333, 0.3341], ["H", 0.6667, 0.6667, 0.3341], ["H", 0.6667, 0.1667, 0.3341], ["H", 0.8333, 0.5, 0.3341], ["H", 0.0, 0.8333, 0.3341], ["H", 1.0, 0.3333, 0.3341], ["Ga", 0.012, 0.4987, 0.9973], ["Ga", 0.1662, 0.839, 0.0002], ["Ga", 0.9952, 0.9949, 0.9978], ["Ga", 0.1919, 0.342, 0.9982], ["Ga", 0.3344, 0.673, 0.0103], ["Ga", 0.3455, 0.168, 0.9992], ["Ga", 0.4807, 0.4952, 0.9982], ["Ga", 0.6522, 0.8187, 0.9994], ["Ga", 0.5005, 0.9998, 0.9987], ["Ga", 0.671, 0.3315, 0.0101], ["Ga", 0.8241, 0.6582, 0.9984], ["Ga", 0.8353, 0.1576, 0.9994], ["N", 0.1643, 0.6701, 0.0135], ["N", 0.3356, 0.9994, 0.0139], ["N", 0.1706, 0.163, 0.0113], ["N", 0.3323, 0.5073, 0.0177], ["N", 0.5014, 0.8391, 0.0152], ["N", 0.5048, 0.3378, 0.0139], ["N", 0.6573, 0.6544, 0.0127], ["N", 0.8264, 0.9874, 0.0129], ["N", 0.6688, 0.1626, 0.0136], ["N", 0.8426, 0.4988, 0.0125], ["N", 0.9928, 0.8268, 0.0121], ["N", 0.0094, 0.3298, 0.0106], ["Ga", 0.164, 0.6672, 0.0552], ["Ga", 0.3339, 0.0001, 0.0542], ["Ga", 0.1665, 0.1656, 0.0531], ["Ga", 0.3332, 0.4987, 0.0569], ["Ga", 0.5031, 0.8364, 0.0558], ["Ga", 0.4978, 0.3341, 0.0551], ["Ga", 0.6652, 0.6648, 0.0535], ["Ga", 0.8329, 0.9977, 0.0536], ["Ga", 0.6669, 0.163, 0.0552], ["Ga", 0.8375, 0.5034, 0.0547], ["Ga", 0.9987, 0.8333, 0.0534], ["Ga", 0.002, 0.3329, 0.0528], ["N", 0.0, 0.5, 0.0676], ["N", 0.1667, 0.8333, 0.0676], ["N", 0.0, 0.0, 0.0676], ["N", 0.1667, 0.3333, 0.0676], ["N", 0.3333, 0.6667, 0.0676], ["N", 0.3333, 0.1667, 0.0676], ["N", 0.5, 0.5, 0.0676], ["N", 0.6667, 0.8333, 0.0676], ["N", 0.5, 0.0, 0.0676], ["N", 0.6667, 0.3333, 0.0676], ["N", 0.8333, 0.6667, 0.0676], ["N", 0.8333, 0.1667, 0.0676], ["Ga", 0.0, 0.5, 0.1084], ["Ga", 0.1667, 0.8333, 0.1084], ["Ga", 0.0, 0.0, 0.1084], ["Ga", 0.1667, 0.3333, 0.1084], ["Ga", 0.3333, 0.6667, 0.1084], ["Ga", 0.3333, 0.1667, 0.1084], ["Ga", 0.5, 0.5, 0.1084], ["Ga", 0.6667, 0.8333, 0.1084], ["Ga", 0.5, 0.0, 0.1084], ["Ga", 0.6667, 0.3333, 0.1084], ["Ga", 0.8333, 0.6667, 0.1084], ["Ga", 0.8333, 0.1667, 0.1084], ["N", 0.1667, 0.6667, 0.1218], ["N", 0.3333, 1.0, 0.1218], ["N", 0.1667, 0.1667, 0.1218], ["N", 0.3333, 0.5, 0.1218], ["N", 0.5, 0.8333, 0.1218], ["N", 0.5, 0.3333, 0.1218], ["N", 0.6667, 0.6667, 0.1218], ["N", 0.8333, 1.0, 0.1218], ["N", 0.6667, 0.1667, 0.1218], ["N", 0.8333, 0.5, 0.1218], ["N", 0.0, 0.8333, 0.1218], ["N", 1.0, 0.3333, 0.1218], ["Ga", 0.1667, 0.6667, 0.1626], ["Ga", 0.3333, 1.0, 0.1626], ["Ga", 0.1667, 0.1667, 0.1626], ["Ga", 0.3333, 0.5, 0.1626], ["Ga", 0.5, 0.8333, 0.1626], ["Ga", 0.5, 0.3333, 0.1626], ["Ga", 0.6667, 0.6667, 0.1626], ["Ga", 0.8333, 1.0, 0.1626], ["Ga", 0.6667, 0.1667, 0.1626], ["Ga", 0.8333, 0.5, 0.1626], ["Ga", 0.0, 0.8333, 0.1626], ["Ga", 1.0, 0.3333, 0.1626], ["N", 0.0, 0.5, 0.176], ["N", 0.1667, 0.8333, 0.176], ["N", 0.0, 0.0, 0.176], ["N", 0.1667, 0.3333, 0.176], ["N", 0.3333, 0.6667, 0.176], ["N", 0.3333, 0.1667, 0.176], ["N", 0.5, 0.5, 0.176], ["N", 0.6667, 0.8333, 0.176], ["N", 0.5, 0.0, 0.176], ["N", 0.6667, 0.3333, 0.176], ["N", 0.8333, 0.6667, 0.176], ["N", 0.8333, 0.1667, 0.176], ["Ga", 0.0, 0.5, 0.2168], ["Ga", 0.1667, 0.8333, 0.2168], ["Ga", 0.0, 0.0, 0.2168], ["Ga", 0.1667, 0.3333, 0.2168], ["Ga", 0.3333, 0.6667, 0.2168], ["Ga", 0.3333, 0.1667, 0.2168], ["Ga", 0.5, 0.5, 0.2168], ["Ga", 0.6667, 0.8333, 0.2168], ["Ga", 0.5, 0.0, 0.2168], ["Ga", 0.6667, 0.3333, 0.2168], ["Ga", 0.8333, 0.6667, 0.2168], ["Ga", 0.8333, 0.1667, 0.2168], ["N", 0.1667, 0.6667, 0.2302], ["N", 0.3333, 1.0, 0.2302], ["N", 0.1667, 0.1667, 0.2302], ["N", 0.3333, 0.5, 0.2302], ["N", 0.5, 0.8333, 0.2302], ["N", 0.5, 0.3333, 0.2302], ["N", 0.6667, 0.6667, 0.2302], ["N", 0.8333, 1.0, 0.2302], ["N", 0.6667, 0.1667, 0.2302], ["N", 0.8333, 0.5, 0.2302], ["N", 0.0, 0.8333, 0.2302], ["N", 1.0, 0.3333, 0.2302], ["H", 0.3333, 1.0, 0.2515], ["H", 0.1667, 0.1667, 0.2515], ["H", 0.3333, 0.5, 0.2515], ["H", 0.5, 0.8333, 0.2515], ["H", 0.6667, 0.6667, 0.2515], ["H", 0.6667, 0.1667, 0.2515], ["H", 0.8333, 0.5, 0.2515], ["H", 0.0, 0.8333, 0.2515], ["H", 1.0, 0.3333, 0.2515], ["La", 0.3089, 0.3813, 0.6427], ["Ti", 0.14, 0.5506, 0.6507], ["O", 0.1757, 0.8056, 0.7667], ["Ti", 0.16, 0.2064, 0.754], ["O", 0.5148, 0.1341, 0.774], ["La", 0.0526, 0.8397, 0.6569], ["O", 0.7079, 0.515, 0.7913], ["O", 0.2912, 0.7762, 0.9215], ["O", 0.6303, 0.8764, 0.8434], ["La", 0.2457, 0.7845, 0.719], ["O", 0.2534, 0.3269, 0.8626], ["O", 0.969, 0.3174, 0.8799], ["Ti", 0.5989, 0.6009, 0.8891], ["O", 0.0686, 0.0798, 0.8982], ["O", 0.3109, 0.0301, 0.6629], ["O", 0.8502, 0.3068, 0.6825], ["O", 0.125, 0.9026, 0.7063], ["O", 0.4536, 0.0206, 0.7176], ["O", 0.4498, 0.2541, 0.8157], ["O", 0.5082, 0.0563, 0.8679], ["O", 0.2929, 0.4717, 0.8102], ["Ti", 0.4627, 0.1444, 0.6423], ["O", 0.4821, 0.0056, 0.6243], ["O", 0.9901, 0.9984, 0.9593], ["La", 0.9189, 0.9058, 0.7113], ["O", 0.7781, 0.0727, 0.9063], ["O", 0.7797, 0.7385, 0.8944], ["O", 0.5518, 0.6116, 0.744], ["O", 0.8117, 0.1275, 0.9624], ["O", 0.9866, 0.0159, 0.6645], ["La", 0.7313, 0.3229, 0.7976], ["La", 0.4642, 0.2355, 0.8616], ["La", 0.5073, 0.8303, 0.6532], ["N", 0.345, 0.3097, 0.7469], ["La", 0.2919, 0.0144, 0.798], ["O", 0.491, 0.9811, 0.9607], ["La", 0.9621, 0.5034, 0.8559], ["O", 0.149, 0.4162, 0.6723], ["O", 0.1005, 0.1389, 0.7191], ["La", 0.7623, 0.907, 0.9342], ["N", 0.5846, 0.7314, 0.7988], ["La", 0.9207, 0.7107, 0.7834], ["O", 0.9614, 0.361, 0.8156], ["La", 0.1479, 0.5738, 0.7891], ["O", 0.5617, 0.8971, 0.7632], ["O", 0.1246, 0.0877, 0.7844], ["La", 0.9595, 0.1558, 0.8046], ["O", 0.053, 0.7212, 0.8842], ["La", 0.9062, 0.1487, 0.6511], ["N", 0.3405, 0.4076, 0.9677], ["La", 0.9732, 0.3819, 0.7282], ["O", 0.6859, 0.0289, 0.6775], ["La", 0.736, 0.1196, 0.8626], ["O", 0.4152, 0.3789, 0.6822], ["N", 0.7315, 0.1924, 0.7327], ["O", 0.7098, 0.0819, 0.807], ["O", 0.536, 0.5238, 0.6248], ["La", 0.0076, 0.8985, 0.8652], ["La", 0.9195, 0.2956, 0.9303], ["Ti", 0.3309, 0.5032, 0.8464], ["La", 0.3315, 0.154, 0.7056], ["O", 0.9956, 0.4754, 0.6251], ["O", 0.3502, 0.1958, 0.6214], ["La", 0.9958, 0.6678, 0.9318], ["La", 0.6166, 0.3906, 0.9435], ["O", 0.709, 0.9185, 0.6232], ["Ti", 0.6675, 0.7395, 0.8324], ["O", 0.1338, 0.6839, 0.6721], ["O", 0.0585, 0.5197, 0.9593], ["O", 0.4005, 0.175, 0.9623], ["Ti", 0.3376, 0.9413, 0.9399], ["O", 0.233, 0.9868, 0.8464], ["N", 0.8283, 0.8503, 0.7571], ["O", 0.3178, 0.0401, 0.9119], ["O", 0.2454, 0.5976, 0.8572], ["N", 0.3048, 0.6239, 0.6286], ["O", 0.0642, 0.2986, 0.764], ["O", 0.9318, 0.4924, 0.7644], ["Ti", 0.5679, 0.0573, 0.7478], ["O", 0.9716, 0.1098, 0.8511], ["Ti", 0.5607, 0.8981, 0.8067], ["O", 0.1727, 0.8629, 0.9616], ["La", 0.7005, 0.5074, 0.656], ["O", 0.8701, 0.6745, 0.6243], ["O", 0.7203, 0.3295, 0.8478], ["La", 0.3101, 0.8439, 0.8697], ["O", 0.0332, 0.6539, 0.8187], ["O", 0.7952, 0.6151, 0.9606], ["O", 0.2027, 0.569, 0.7378], ["O", 0.4154, 0.7228, 0.6937], ["La", 0.2052, 0.1631, 0.9384], ["La", 0.3643, 0.5162, 0.7147], ["O", 0.8518, 0.796, 0.8273], ["Ti", 0.0825, 0.235, 0.8802], ["O", 0.0895, 0.2485, 0.618], ["La", 0.476, 0.4427, 0.7871], ["O", 0.1555, 0.3387, 0.9181], ["O", 0.5034, 0.6687, 0.9063], ["O", 0.5821, 0.7586, 0.9639], ["O", 0.5643, 0.2348, 0.6761], ["N", 0.5352, 0.5704, 0.8512], ["O", 0.844, 0.7045, 0.6814], ["La", 0.3279, 0.5789, 0.9374], ["O", 0.5394, 0.4221, 0.9031], ["Ti", 0.6447, 0.7785, 0.761], ["Ti", 0.6809, 0.1744, 0.6941], ["O", 0.6401, 0.3093, 0.6242], ["O", 0.8124, 0.4289, 0.9215], ["O", 0.3908, 0.8635, 0.8149]]}, "structure_after_r2scan": {"lattice_angstrom": [[9.567, 5.524, 0.0], [-9.567, 5.524, 0.0], [0.0, 0.0, 47.917]], "sites_fractional": [["Ga", 0.9924, 0.4978, 0.5869], ["Ga", 0.1682, 0.837, 0.5788], ["Ga", 0.0072, 0.0251, 0.5853], ["Ga", 0.1505, 0.3185, 0.5818], ["Ga", 0.3234, 0.6547, 0.59], ["Ga", 0.3398, 0.174, 0.5829], ["Ga", 0.5071, 0.5051, 0.5869], ["Ga", 0.6712, 0.8414, 0.5883], ["Ga", 0.5005, 0.9952, 0.5865], ["Ga", 0.6633, 0.3316, 0.5872], ["Ga", 0.8324, 0.6666, 0.5882], ["Ga", 0.8366, 0.1669, 0.5799], ["N", 0.1622, 0.6654, 0.573], ["N", 0.3377, 0.0027, 0.5715], ["N", 0.1752, 0.1679, 0.5685], ["N", 0.3274, 0.4912, 0.5737], ["N", 0.4936, 0.8249, 0.5739], ["N", 0.5053, 0.3399, 0.571], ["N", 0.6709, 0.6747, 0.5733], ["N", 0.8349, 0.0007, 0.5704], ["N", 0.666, 0.1636, 0.5727], ["N", 0.8297, 0.4992, 0.5726], ["N", 0.0014, 0.8446, 0.5748], ["N", 0.9966, 0.338, 0.5699], ["Ga", 0.1666, 0.6642, 0.5316], ["Ga", 0.3357, 0.002, 0.5306], ["Ga", 0.1678, 0.1664, 0.5294], ["Ga", 0.3339, 0.4994, 0.5325], ["Ga", 0.499, 0.8313, 0.5329], ["Ga", 0.5016, 0.3356, 0.5313], ["Ga", 0.6671, 0.6679, 0.5326], ["Ga", 0.8326, 0.9983, 0.5304], ["Ga", 0.6654, 0.1668, 0.5314], ["Ga", 0.8324, 0.4995, 0.5323], ["Ga", 0.9976, 0.8345, 0.5318], ["Ga", 0.0, 0.3351, 0.5298], ["N", 0.0, 0.5, 0.518], ["N", 0.1667, 0.8333, 0.518], ["N", 0.0, 0.0, 0.518], ["N", 0.1667, 0.3333, 0.518], ["N", 0.3333, 0.6667, 0.518], ["N", 0.3333, 0.1667, 0.518], ["N", 0.5, 0.5, 0.518], ["N", 0.6667, 0.8333, 0.518], ["N", 0.5, 0.0, 0.518], ["N", 0.6667, 0.3333, 0.518], ["N", 0.8333, 0.6667, 0.518], ["N", 0.8333, 0.1667, 0.518], ["Ga", 0.0, 0.5, 0.4771], ["Ga", 0.1667, 0.8333, 0.4771], ["Ga", 0.0, 0.0, 0.4771], ["Ga", 0.1667, 0.3333, 0.4771], ["Ga", 0.3333, 0.6667, 0.4771], ["Ga", 0.3333, 0.1667, 0.4771], ["Ga", 0.5, 0.5, 0.4771], ["Ga", 0.6667, 0.8333, 0.4771], ["Ga", 0.5, 0.0, 0.4771], ["Ga", 0.6667, 0.3333, 0.4771], ["Ga", 0.8333, 0.6667, 0.4771], ["Ga", 0.8333, 0.1667, 0.4771], ["N", 0.1667, 0.6667, 0.4638], ["N", 0.3333, 1.0, 0.4638], ["N", 0.1667, 0.1667, 0.4638], ["N", 0.3333, 0.5, 0.4638], ["N", 0.5, 0.8333, 0.4638], ["N", 0.5, 0.3333, 0.4638], ["N", 0.6667, 0.6667, 0.4638], ["N", 0.8333, 1.0, 0.4638], ["N", 0.6667, 0.1667, 0.4638], ["N", 0.8333, 0.5, 0.4638], ["N", 0.0, 0.8333, 0.4638], ["N", 1.0, 0.3333, 0.4638], ["Ga", 0.1667, 0.6667, 0.4229], ["Ga", 0.3333, 1.0, 0.4229], ["Ga", 0.1667, 0.1667, 0.4229], ["Ga", 0.3333, 0.5, 0.4229], ["Ga", 0.5, 0.8333, 0.4229], ["Ga", 0.5, 0.3333, 0.4229], ["Ga", 0.6667, 0.6667, 0.4229], ["Ga", 0.8333, 1.0, 0.4229], ["Ga", 0.6667, 0.1667, 0.4229], ["Ga", 0.8333, 0.5, 0.4229], ["Ga", 0.0, 0.8333, 0.4229], ["Ga", 1.0, 0.3333, 0.4229], ["N", 0.0, 0.5, 0.4096], ["N", 0.1667, 0.8333, 0.4096], ["N", 0.0, 0.0, 0.4096], ["N", 0.1667, 0.3333, 0.4096], ["N", 0.3333, 0.6667, 0.4096], ["N", 0.3333, 0.1667, 0.4096], ["N", 0.5, 0.5, 0.4096], ["N", 0.6667, 0.8333, 0.4096], ["N", 0.5, 0.0, 0.4096], ["N", 0.6667, 0.3333, 0.4096], ["N", 0.8333, 0.6667, 0.4096], ["N", 0.8333, 0.1667, 0.4096], ["Ga", 0.0, 0.5, 0.3687], ["Ga", 0.1667, 0.8333, 0.3687], ["Ga", 0.0, 0.0, 0.3687], ["Ga", 0.1667, 0.3333, 0.3687], ["Ga", 0.3333, 0.6667, 0.3687], ["Ga", 0.3333, 0.1667, 0.3687], ["Ga", 0.5, 0.5, 0.3687], ["Ga", 0.6667, 0.8333, 0.3687], ["Ga", 0.5, 0.0, 0.3687], ["Ga", 0.6667, 0.3333, 0.3687], ["Ga", 0.8333, 0.6667, 0.3687], ["Ga", 0.8333, 0.1667, 0.3687], ["N", 0.1667, 0.6667, 0.3554], ["N", 0.3333, 1.0, 0.3554], ["N", 0.1667, 0.1667, 0.3554], ["N", 0.3333, 0.5, 0.3554], ["N", 0.5, 0.8333, 0.3554], ["N", 0.5, 0.3333, 0.3554], ["N", 0.6667, 0.6667, 0.3554], ["N", 0.8333, 1.0, 0.3554], ["N", 0.6667, 0.1667, 0.3554], ["N", 0.8333, 0.5, 0.3554], ["N", 0.0, 0.8333, 0.3554], ["N", 1.0, 0.3333, 0.3554], ["H", 0.3333, 1.0, 0.3341], ["H", 0.1667, 0.1667, 0.3341], ["H", 0.3333, 0.5, 0.3341], ["H", 0.5, 0.8333, 0.3341], ["H", 0.6667, 0.6667, 0.3341], ["H", 0.6667, 0.1667, 0.3341], ["H", 0.8333, 0.5, 0.3341], ["H", 0.0, 0.8333, 0.3341], ["H", 1.0, 0.3333, 0.3341], ["Ga", 0.0093, 0.4973, 0.9969], ["Ga", 0.1645, 0.8379, 0.0001], ["Ga", 0.9943, 0.9947, 0.998], ["Ga", 0.1907, 0.3438, 0.9977], ["Ga", 0.3368, 0.674, 0.0082], ["Ga", 0.343, 0.1686, 0.9988], ["Ga", 0.4792, 0.5006, 0.9977], ["Ga", 0.6583, 0.8246, 0.9999], ["Ga", 0.4975, 0.9985, 0.9981], ["Ga", 0.6693, 0.3332, 0.0091], ["Ga", 0.8223, 0.6595, 0.9985], ["Ga", 0.8344, 0.1574, 0.9994], ["N", 0.1652, 0.6693, 0.0129], ["N", 0.3337, 0.9999, 0.0138], ["N", 0.1699, 0.1646, 0.0114], ["N", 0.3311, 0.5083, 0.0178], ["N", 0.502, 0.8403, 0.0151], ["N", 0.5032, 0.3397, 0.0135], ["N", 0.657, 0.656, 0.0134], ["N", 0.8291, 0.9906, 0.0138], ["N", 0.6664, 0.1634, 0.0132], ["N", 0.8418, 0.4993, 0.0127], ["N", 0.9924, 0.8269, 0.0126], ["N", 0.0078, 0.3299, 0.0109], ["Ga", 0.1647, 0.6671, 0.0544], ["Ga", 0.3336, 0.0002, 0.0538], ["Ga", 0.1664, 0.1659, 0.0527], ["Ga", 0.3331, 0.4993, 0.0566], ["Ga", 0.5024, 0.836, 0.0552], ["Ga", 0.4977, 0.3345, 0.0545], ["Ga", 0.6649, 0.6648, 0.0535], ["Ga", 0.8333, 0.9981, 0.0538], ["Ga", 0.6664, 0.1632, 0.0546], ["Ga", 0.8374, 0.5032, 0.0543], ["Ga", 0.9984, 0.8332, 0.0533], ["Ga", 0.0022, 0.3331, 0.0524], ["N", 0.0, 0.5, 0.0676], ["N", 0.1667, 0.8333, 0.0676], ["N", 0.0, 0.0, 0.0676], ["N", 0.1667, 0.3333, 0.0676], ["N", 0.3333, 0.6667, 0.0676], ["N", 0.3333, 0.1667, 0.0676], ["N", 0.5, 0.5, 0.0676], ["N", 0.6667, 0.8333, 0.0676], ["N", 0.5, 0.0, 0.0676], ["N", 0.6667, 0.3333, 0.0676], ["N", 0.8333, 0.6667, 0.0676], ["N", 0.8333, 0.1667, 0.0676], ["Ga", 0.0, 0.5, 0.1084], ["Ga", 0.1667, 0.8333, 0.1084], ["Ga", 0.0, 0.0, 0.1084], ["Ga", 0.1667, 0.3333, 0.1084], ["Ga", 0.3333, 0.6667, 0.1084], ["Ga", 0.3333, 0.1667, 0.1084], ["Ga", 0.5, 0.5, 0.1084], ["Ga", 0.6667, 0.8333, 0.1084], ["Ga", 0.5, 0.0, 0.1084], ["Ga", 0.6667, 0.3333, 0.1084], ["Ga", 0.8333, 0.6667, 0.1084], ["Ga", 0.8333, 0.1667, 0.1084], ["N", 0.1667, 0.6667, 0.1218], ["N", 0.3333, 1.0, 0.1218], ["N", 0.1667, 0.1667, 0.1218], ["N", 0.3333, 0.5, 0.1218], ["N", 0.5, 0.8333, 0.1218], ["N", 0.5, 0.3333, 0.1218], ["N", 0.6667, 0.6667, 0.1218], ["N", 0.8333, 1.0, 0.1218], ["N", 0.6667, 0.1667, 0.1218], ["N", 0.8333, 0.5, 0.1218], ["N", 0.0, 0.8333, 0.1218], ["N", 1.0, 0.3333, 0.1218], ["Ga", 0.1667, 0.6667, 0.1626], ["Ga", 0.3333, 1.0, 0.1626], ["Ga", 0.1667, 0.1667, 0.1626], ["Ga", 0.3333, 0.5, 0.1626], ["Ga", 0.5, 0.8333, 0.1626], ["Ga", 0.5, 0.3333, 0.1626], ["Ga", 0.6667, 0.6667, 0.1626], ["Ga", 0.8333, 1.0, 0.1626], ["Ga", 0.6667, 0.1667, 0.1626], ["Ga", 0.8333, 0.5, 0.1626], ["Ga", 0.0, 0.8333, 0.1626], ["Ga", 1.0, 0.3333, 0.1626], ["N", 0.0, 0.5, 0.176], ["N", 0.1667, 0.8333, 0.176], ["N", 0.0, 0.0, 0.176], ["N", 0.1667, 0.3333, 0.176], ["N", 0.3333, 0.6667, 0.176], ["N", 0.3333, 0.1667, 0.176], ["N", 0.5, 0.5, 0.176], ["N", 0.6667, 0.8333, 0.176], ["N", 0.5, 0.0, 0.176], ["N", 0.6667, 0.3333, 0.176], ["N", 0.8333, 0.6667, 0.176], ["N", 0.8333, 0.1667, 0.176], ["Ga", 0.0, 0.5, 0.2168], ["Ga", 0.1667, 0.8333, 0.2168], ["Ga", 0.0, 0.0, 0.2168], ["Ga", 0.1667, 0.3333, 0.2168], ["Ga", 0.3333, 0.6667, 0.2168], ["Ga", 0.3333, 0.1667, 0.2168], ["Ga", 0.5, 0.5, 0.2168], ["Ga", 0.6667, 0.8333, 0.2168], ["Ga", 0.5, 0.0, 0.2168], ["Ga", 0.6667, 0.3333, 0.2168], ["Ga", 0.8333, 0.6667, 0.2168], ["Ga", 0.8333, 0.1667, 0.2168], ["N", 0.1667, 0.6667, 0.2302], ["N", 0.3333, 1.0, 0.2302], ["N", 0.1667, 0.1667, 0.2302], ["N", 0.3333, 0.5, 0.2302], ["N", 0.5, 0.8333, 0.2302], ["N", 0.5, 0.3333, 0.2302], ["N", 0.6667, 0.6667, 0.2302], ["N", 0.8333, 1.0, 0.2302], ["N", 0.6667, 0.1667, 0.2302], ["N", 0.8333, 0.5, 0.2302], ["N", 0.0, 0.8333, 0.2302], ["N", 1.0, 0.3333, 0.2302], ["H", 0.3333, 1.0, 0.2515], ["H", 0.1667, 0.1667, 0.2515], ["H", 0.3333, 0.5, 0.2515], ["H", 0.5, 0.8333, 0.2515], ["H", 0.6667, 0.6667, 0.2515], ["H", 0.6667, 0.1667, 0.2515], ["H", 0.8333, 0.5, 0.2515], ["H", 0.0, 0.8333, 0.2515], ["H", 1.0, 0.3333, 0.2515], ["La", 0.2934, 0.3652, 0.641], ["Ti", 0.1211, 0.5323, 0.6499], ["O", 0.1505, 0.7925, 0.7663], ["Ti", 0.1214, 0.1831, 0.7524], ["O", 0.4805, 0.1226, 0.7732], ["La", 0.0318, 0.8152, 0.6574], ["O", 0.6713, 0.5068, 0.7926], ["O", 0.2674, 0.7603, 0.9202], ["O", 0.5966, 0.8616, 0.8423], ["La", 0.2238, 0.77, 0.7199], ["O", 0.2247, 0.3092, 0.8638], ["O", 0.9381, 0.2997, 0.8796], ["Ti", 0.5737, 0.5904, 0.8885], ["O", 0.0262, 0.0568, 0.899], ["O", 0.2861, 0.0047, 0.6603], ["O", 0.8245, 0.2925, 0.6829], ["O", 0.102, 0.8847, 0.7055], ["O", 0.4283, 0.0068, 0.717], ["O", 0.4207, 0.2423, 0.8152], ["O", 0.4765, 0.0411, 0.8691], ["O", 0.2563, 0.4567, 0.8107], ["Ti", 0.4419, 0.1263, 0.6421], ["O", 0.4708, 0.992, 0.6243], ["O", 0.9839, 0.991, 0.96], ["La", 0.8879, 0.8796, 0.711], ["O", 0.7429, 0.0592, 0.9066], ["O", 0.7568, 0.7232, 0.8937], ["O", 0.508, 0.5878, 0.7442], ["O", 0.8038, 0.1185, 0.9631], ["O", 0.9619, 0.987, 0.6637], ["La", 0.6924, 0.3113, 0.7981], ["La", 0.432, 0.2208, 0.8614], ["La", 0.4931, 0.814, 0.6539], ["N", 0.3076, 0.2845, 0.7455], ["La", 0.2587, 0.0033, 0.7975], ["O", 0.4689, 0.9662, 0.961], ["La", 0.9292, 0.488, 0.8559], ["O", 0.123, 0.3845, 0.6678], ["O", 0.0656, 0.1137, 0.7173], ["La", 0.7512, 0.8953, 0.9319], ["N", 0.5478, 0.7146, 0.7976], ["La", 0.8848, 0.6978, 0.7838], ["O", 0.9286, 0.3508, 0.8157], ["La", 0.1221, 0.572, 0.7898], ["O", 0.5255, 0.8814, 0.7625], ["O", 0.0874, 0.0706, 0.7839], ["La", 0.926, 0.1473, 0.8037], ["O", 0.0263, 0.7089, 0.8843], ["La", 0.889, 0.1303, 0.654], ["N", 0.3359, 0.4157, 0.9673], ["La", 0.9378, 0.3792, 0.7294], ["O", 0.6699, 0.0115, 0.6791], ["La", 0.7018, 0.1033, 0.8619], ["O", 0.3897, 0.362, 0.6801], ["N", 0.7029, 0.1811, 0.7329], ["O", 0.6746, 0.0682, 0.8061], ["O", 0.5206, 0.5158, 0.625], ["La", 0.9767, 0.8812, 0.8638], ["La", 0.8861, 0.2787, 0.9292], ["Ti", 0.298, 0.485, 0.847], ["La", 0.2987, 0.1328, 0.7048], ["O", 0.98, 0.456, 0.6238], ["O", 0.3323, 0.1836, 0.6208], ["La", 0.9772, 0.6585, 0.9312], ["La", 0.5932, 0.3957, 0.943], ["O", 0.6989, 0.9136, 0.6232], ["Ti", 0.6332, 0.7248, 0.8309], ["O", 0.1069, 0.654, 0.6732], ["O", 0.0438, 0.5087, 0.9588], ["O", 0.3935, 0.1799, 0.962], ["Ti", 0.3191, 0.924, 0.9386], ["O", 0.2055, 0.9781, 0.8462], ["N", 0.79, 0.8302, 0.7557], ["O", 0.2879, 0.0259, 0.9128], ["O", 0.2163, 0.5784, 0.8604], ["N", 0.2875, 0.6124, 0.6281], ["O", 0.0308, 0.281, 0.7619], ["O", 0.8985, 0.4879, 0.7654], ["Ti", 0.5372, 0.0454, 0.748], ["O", 0.9433, 0.0941, 0.8502], ["Ti", 0.5268, 0.8831, 0.8058], ["O", 0.1614, 0.8509, 0.9618], ["La", 0.6781, 0.4862, 0.6568], ["O", 0.8527, 0.6553, 0.625], ["O", 0.6869, 0.3145, 0.8485], ["La", 0.2787, 0.8277, 0.8675], ["O", 0.0081, 0.6503, 0.8202], ["O", 0.786, 0.6152, 0.9615], ["O", 0.1745, 0.5547, 0.7379], ["O", 0.3962, 0.7029, 0.6929], ["La", 0.1868, 0.1494, 0.9367], ["La", 0.3265, 0.4896, 0.7143], ["O", 0.8193, 0.7857, 0.8267], ["Ti", 0.0478, 0.213, 0.8793], ["O", 0.0374, 0.1816, 0.6111], ["La", 0.437, 0.4272, 0.7867], ["O", 0.1233, 0.319, 0.9184], ["O", 0.4898, 0.6609, 0.9088], ["O", 0.5961, 0.7662, 0.965], ["O", 0.5376, 0.2139, 0.6755], ["N", 0.501, 0.5589, 0.8512], ["O", 0.8195, 0.6754, 0.6826], ["La", 0.2841, 0.5489, 0.9324], ["O", 0.5097, 0.4091, 0.9019], ["Ti", 0.6057, 0.7602, 0.7596], ["Ti", 0.6564, 0.1569, 0.6944], ["O", 0.6215, 0.2953, 0.6237], ["O", 0.7904, 0.4239, 0.9225], ["O", 0.3549, 0.8443, 0.8147]]}, "definitions": "The barrier for holes is the channel's valence edge less the insulator's, and that for electrons is the insulator's conduction edge less the channel's. By our own rule, the glass's valence edge passes over one filled level for every 20 anions, which in oxides usually puts it 0.2 to 0.7 eV under the highest, and with nitrogen can put it further. Its conduction edge passes over up to as many empty levels that are spread over fewer than ten atoms.", "run_times": ["r²SCAN and HSE06 on the channel's crystal (4 atoms): 11 s on 16 vCPUs (Intel Xeon).", "melt, quench and vibrations of the glass with PET-MAD, 6 runs (95 atoms): 1,873 to 1,937 s each on 4 vCPUs (AMD EPYC).", "r²SCAN relaxation of the glass in the DFT code, 6 runs (95 atoms): 375 to 842 s each on 16 vCPUs (Intel Xeon).", "levels of the glass in the DFT code, once with HSE06 and twice with dielectric-dependent PBE0, 6 runs (95 atoms): 301 to 638 s each on 16 vCPUs (AMD EPYC, Intel Xeon).", "melt and quench of the insulator on the channel with PET-MAD, 10 runs (277 atoms): 719 to 3,154 s each on 16 vCPUs (AMD EPYC, Intel Xeon).", "r²SCAN relaxation of the stack in the DFT code, 10 runs (367 atoms): 475 to 1,443 s each on 16 vCPUs (AMD EPYC, Intel Xeon)."]}